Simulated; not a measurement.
{"formula": "K2MgBr2Cl2", "space_group": "I4/mmm", "property": "relaxed structure and formation energy", "method": {"name": "r²SCAN+rVV10", "program": "dft"}, "notes": ["A learned potential took the relaxation's first steps, and DFT finished it. No distortion of lower symmetry was looked for, except any that an order of spins or orbitals brings, so the crystal may be unstable against one.", "The hull is built from a list of measured and predicted phases of these elements, in the same method. Most of those were relaxed by a learned potential and then loosely by DFT, which in a few left the potential's cell as it was.", "The formation energy is relative to bcc K, hcp Mg, solid Br₂ and Cl₂ molecules.", "Our list of phases has no other structure of this formula, so none was compared.", "The gap of a halide in r²SCAN+rVV10 is typically 25 to 35% too narrow, by our tests."], "structure": {"cell": {"a": 4.912, "c": 16.353}, "sites": [["K", "4e", 0, 0, 0.3621], ["Mg", "2a", 0, 0, 0], ["Br", "4e", 0, 0, 0.1637], ["Cl", "4c", 0, 0.5, 0]], "relaxed_in": "r²SCAN+rVV10", "before_relaxation": {"source": "a calculated one, made by putting other elements into a structure from the Materials Project or the Crystallography Open Database and relaxing it with the learned potential PET-OMat", "space_group": "I4/mmm", "cell": {"a": 5.01, "c": 16.68}, "sites": [["K", "4e", 0, 0, 0.3616], ["Mg", "2a", 0, 0, 0], ["Br", "4e", 0, 0, 0.1616], ["Cl", "4c", 0, 0.5, 0]]}}, "values": {"formation_energy_eV_per_atom": -2.098, "energy_above_hull_meV_per_atom": 0, "cohesive_energy_eV_per_atom": 3.42, "band_gap_eV": 5.19, "gap_is_direct": false, "least_direct_gap_eV": 5.29, "density_g_per_cm3": 2.8, "volume_Å3_per_atom": 28.18, "magnetic_order": "none", "dimensions_of_bonding": 3, "is_polar": false, "nearest_neighbours_Å": {"Mg–Cl": 2.46, "Mg–Br": 2.68, "K–Br": 3.24}, "neighbours": {"K": "5 Br (1 at 3.24 and 4 at 3.50 Å) and 4 Cl at 3.33 Å", "Mg": "4 Cl at 2.46 Å and 2 Br at 2.68 Å [MgCl₄Br₂ octahedron]", "Br": "1 Mg at 2.68 Å and 5 K (1 at 3.24 and 4 at 3.50 Å)", "Cl": "2 Mg at 2.46 Å (180° apart) and 4 K at 3.33 Å"}, "lowest_mixture_of_other_formulas": [{"formula": "KMgCl3", "space_group": "Pnma", "share_of_atoms": 0.476, "formation_energy_eV_per_atom": -2.292, "structure_is_from": "Alexandria"}, {"formula": "KBr", "space_group": "Fm-3m", "share_of_atoms": 0.286, "formation_energy_eV_per_atom": -1.979, "structure_is_from": "the Materials Project"}, {"formula": "KMgBr3", "space_group": "Pnma", "share_of_atoms": 0.238, "formation_energy_eV_per_atom": -1.839, "structure_is_from": "Alexandria"}], "energy_above_that_mixture_meV_per_atom": -4}, "notes_on_the_results": {"notes": ["Through its 2 Br and 4 Cl, Mg shares corners with 4 Mg (Mg–Cl–Mg 180°). That count leaves out K.", "The relaxed crystal is itself among the listed phases, one from Alexandria.", "No moments survive from a start with parallel spins.", "The band gap is indirect, from the zone-boundary point k = (0.5, 0.5, 0) to Γ. The least direct gap lies at Γ. Here k is in the reciprocal axes of the conventional cell."], "on_the_method": {"known_error": "On compounds with a large volume per atom in our tests, it missed measured formation enthalpies by 0.06 eV per atom and volumes by 1.7% on average. Its competing phases and elements may have used any of our builds. Put on one zero, their energies agreed within 0.13 meV per atom in nine of ten, but about one magnetic run in fifty ended in another state."}}, "run_times": {"relaxation_and_ground_state": ["The learned potential PET-MAD, first guess at the structure, which DFT may not use (7 atoms): 9 s on 4 vCPUs (AMD EPYC).", "r²SCAN+rVV10 single point, 2 runs (7 atoms): 5 s (75 k-points, spin-polarised) and 6 s (243 k-points) on 4 vCPUs (AMD EPYC).", "r²SCAN+rVV10 relaxation (7 atoms, 75 k-points, 6 steps): 8 s on 4 vCPUs (AMD EPYC).", "r²SCAN+rVV10 single point with band energies, 3 runs (7 atoms, 75 k-points): from 3 s (bands at 14 k-points) to 6 s (bands at 39 k-points) on 4 vCPUs (AMD EPYC), summing to 14 s.", "Together these used 2.8 vCPU-minutes."]}}